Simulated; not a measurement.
{"material": "amorphous SiO₂/largely crystalline HfO₂ with an oxide layer of 50% Pr and 50% W", "family": "dipole layers between amorphous silica and largely crystalline hafnia", "design": {"dopant": "Pr", "codopant": "W", "share": 50}, "added_cations_1e14_per_cm2": {"Pr": 3.63, "W": 3.63}, "method": "Learned potentials made this structure. NEP89 quenched the two films, and PET-MAD relaxed them, and then, with every mass set to 25 u, melted the middle of the stack at 5000 K, held it at 3200 K for 4.5 ps, cooled it to 1400 K in 9 ps and then to 100 K, and relaxed it. r²SCAN in our DFT code at 500 eV (PAW, Γ point, dipole correction) then relaxed it for up to 12 steps, towards 0.12 eV/Å. Atoms tagged 0 stayed where the potentials put them, and those tagged 2 moved as one body. The undoped stacks' and crystalline oxides' values were calculated beforehand in our DFT code, with the same PAW files. A threshold shift is the vacuum step of a blank, which is the same stack with a layer of HfO₂, less this stack's. The learned potential is poor for open 4f shells, so it melted La in place of Pr, and only the DFT relaxation tells the two apart. There Pr is trivalent, with its 4f electrons held in the core, so their levels are left out of the gap.", "check_against_measurements": "This method missed its check: for six elements, differences between mean shifts were 0.32 V off, where 0.25 was allowed and predicting no change gives 0.44. That supports a large change's direction, and not its size. The other quantities are unchecked. No measured shift was compared for Pr. No measured shift was compared for W.", "limits": "There is no silicon channel, gate metal or fixed charge, and the layer was put at the interface by hand. The potentials have no explicit long-range electrostatics. PET-MAD's energies favour large dipoles more than r²SCAN's do, so it probably exaggerates differences between layers. The slab's free faces can set its gap. The melt's height is fixed by an assumed volume for each oxide, which the added thickness mostly repeats.", "note": "This is one small glass. Its step scatters from glass to glass by 0.6 to 1.2 V, depending on the layer, so only the mean of many is a prediction. A state's shares are as our DFT code divides it among the atoms, and another division would give other shares.", "caution": "Some of these results are doubtful; see the notes after them.", "zero_of_the_shifts": "The blank only adds HfO₂ to HfO₂, which should shift nothing, yet its vacuum step lies 0.26 ± 0.05 V from that of the stack with no layer, for an unknown cause. So the zero of these shifts is unsure by about that much, and those from the blank were mostly more negative than the measured ones.", "threshold_shift_of_all_cells_V": {"mean": -0.408, "standard_error": 0.081, "cells": 127, "mean_from_the_stack_with_no_layer": -0.145}, "r2SCAN": {"vacuum_step_hafnia_less_silica_eV": -1.093, "slab_gap_eV": 3.012, "highest_filled_state_shares": {"Si": 0.02, "O": 0.94, "Hf": 0.01, "W": 0.0, "Pr": 0.03}, "lowest_empty_state_shares": {"Si": 0.0, "O": 0.4, "Hf": 0.07, "W": 0.52, "Pr": 0.01}, "threshold_shift_V": -0.068, "largest_force_left_eV_per_angstrom": 0.077, "dopants": {"Pr": {"effective_coordination_number": 5.41, "oxygen_bond_angstrom": 2.422, "share_of_its_oxygens_on_Si": 0.32, "share_of_its_oxygens_on_Hf": 0.55}, "W": {"effective_coordination_number": 4.28, "oxygen_bond_angstrom": 1.814, "share_of_its_oxygens_on_Si": 0.16, "share_of_its_oxygens_on_Hf": 0.53}}, "Si_O_Si_bridges": 44, "oxygens_on_one_Si": 8, "O_O_bonds": 0}, "structure_from_the_learned_potentials": {"cell_angstrom": [10.5, 10.5, 31.0], "elements": "Si Si O O Si O Si O Si Si O O O O O O Si O O Si O O Si O O O O O Si O O O O Si O O Si Si O O Si O Si Si O O Si Si O O O O O O Si O O O O O O O Si O O Si O Si Si O O Si O O O O O O Hf O Hf O O O Hf O O O O O O O Hf O O Hf O O O Hf O Hf Hf Hf Hf O Hf O Hf Hf O Hf O O O O O Hf O O Hf Hf O O Hf Hf O O O O O O O O O Hf Hf O O O Hf O Hf Hf O O O W O O W O Pr Pr O Pr W O O O O O W O Pr O O O O O", "tags": "01010000111000011101111001001111111001100001110001010110001110011110111022211112211121111122122211112122122121122121211221212111121112221121111211111111111111111111111111", "positions_angstrom": [[4.026, 0.804, 6.453], [8.66, 4.776, 10.569], [7.85, 9.579, 5.607], [8.005, 6.22, 10.212], [6.425, 9.243, 6.365], [7.815, 1.216, 8.821], [9.622, 6.257, 6.282], [5.628, 2.714, 9.1], [4.936, 8.066, 11.17], [2.748, 2.472, 11.008], [1.93, 5.758, 12.186], [0.784, 2.546, 5.762], [5.471, 4.987, 5.813], [0.204, 5.222, 5.582], [9.85, 6.064, 7.901], [5.925, 7.737, 9.937], [7.131, 2.402, 9.656], [1.76, 9.93, 9.795], [6.724, 6.075, 7.874], [6.582, 6.349, 9.457], [10.219, 4.748, 10.14], [3.678, 3.748, 10.627], [0.559, 2.486, 13.175], [9.876, 7.841, 5.935], [8.093, 5.905, 5.773], [4.671, 9.655, 11.255], [2.8, 4.302, 5.701], [1.184, 4.244, 7.775], [6.986, 7.678, 13.51], [7.163, 2.067, 11.227], [1.767, 6.038, 9.407], [2.181, 1.962, 9.608], [0.443, 3.613, 14.338], [4.716, 4.028, 9.396], [5.594, 5.204, 10.04], [3.598, 0.368, 7.986], [8.024, 10.09, 8.73], [2.053, 6.655, 10.891], [5.601, 7.642, 12.626], [4.524, 2.376, 6.297], [1.084, 0.961, 6.065], [5.212, 10.276, 5.981], [9.383, 9.387, 6.177], [8.658, 9.517, 11.749], [9.745, 2.086, 12.287], [3.645, 1.433, 11.854], [1.238, 4.073, 6.163], [2.177, 0.593, 8.775], [4.113, 4.438, 7.954], [4.267, 10.155, 13.848], [6.049, 7.687, 5.966], [3.561, 7.283, 10.897], [2.629, 0.649, 5.584], [8.14, 9.478, 10.211], [8.174, 1.726, 12.456], [6.734, 9.429, 7.967], [9.28, 9.691, 7.782], [1.032, 0.646, 7.653], [8.007, 3.738, 9.497], [1.613, 3.037, 11.999], [0.913, 7.796, 10.996], [10.432, 10.447, 5.484], [4.257, 4.004, 6.396], [7.949, 0.155, 12.627], [1.114, 3.445, 18.108], [1.156, 9.356, 11.187], [10.22, 9.898, 11.654], [0.467, 5.274, 8.795], [3.722, 10.389, 12.373], [8.212, 8.221, 12.594], [10.212, 7.64, 15.684], [6.55, 6.152, 6.28], [5.524, 9.845, 24.704], [7.989, 8.426, 23.362], [2.974, 9.969, 24.818], [2.253, 6.326, 17.234], [7.893, 4.364, 15.551], [0.324, 1.222, 22.905], [8.15, 10.119, 19.433], [10.497, 9.997, 24.86], [9.825, 1.422, 24.508], [4.261, 6.881, 20.289], [9.847, 8.876, 19.876], [4.514, 2.015, 18.807], [9.592, 4.76, 24.375], [2.866, 3.848, 15.758], [8.828, 2.611, 21.011], [0.135, 8.105, 22.7], [5.363, 5.311, 22.579], [0.218, 4.896, 22.775], [3.085, 6.626, 24.745], [8.013, 4.574, 23.191], [2.367, 6.693, 19.213], [0.589, 3.085, 24.654], [8.458, 6.452, 24.835], [6.745, 10.03, 23.134], [5.55, 8.284, 22.516], [9.614, 4.922, 20.038], [3.864, 6.315, 14.886], [3.909, 5.313, 16.626], [5.553, 1.37, 22.899], [5.323, 8.543, 20.535], [4.228, 8.308, 24.256], [1.918, 3.081, 23.128], [6.799, 7.913, 17.139], [2.741, 8.336, 22.842], [1.63, 10.032, 23.211], [2.202, 8.715, 19.025], [4.28, 1.122, 24.508], [5.453, 1.478, 20.658], [5.074, 7.036, 17.206], [9.65, 8.101, 24.413], [0.398, 6.512, 24.716], [7.014, 10.276, 21.139], [2.819, 4.874, 22.901], [6.314, 3.248, 21.253], [5.806, 1.812, 25.516], [4.895, 4.762, 20.645], [1.976, 0.974, 18.863], [8.676, 3.032, 25.216], [6.954, 6.4, 23.318], [7.985, 4.387, 21.087], [8.064, 0.942, 23.787], [6.86, 8.468, 19.195], [4.348, 5.009, 24.41], [7.266, 4.524, 17.58], [1.277, 2.961, 20.822], [6.69, 0.954, 18.93], [3.91, 2.982, 21.031], [3.504, 3.086, 24.579], [1.407, 10.141, 21.125], [8.098, 6.506, 21.506], [4.403, 10.225, 20.533], [5.577, 6.838, 24.692], [2.758, 1.218, 22.987], [1.712, 6.536, 23.147], [2.648, 2.884, 19.394], [6.604, 4.998, 19.551], [6.036, 4.365, 25.196], [9.695, 10.374, 14.952], [10.089, 2.885, 19.55], [7.673, 2.485, 13.77], [10.005, 6.879, 20.628], [6.866, 2.879, 24.277], [1.457, 6.544, 21.031], [8.331, 4.428, 12.122], [6.631, 8.259, 15.013], [7.368, 4.342, 13.832], [5.642, 4.259, 13.669], [7.507, 6.195, 13.808], [1.032, 10.047, 19.436], [6.416, 1.771, 16.292], [1.562, 1.908, 16.016], [4.069, 8.589, 15.36], [3.726, 0.974, 16.46], [3.141, 4.563, 13.492], [5.307, 1.004, 17.328], [5.534, 9.687, 17.128], [8.415, 9.416, 17.358], [1.357, 1.29, 13.905], [2.26, 9.663, 12.318], [8.863, 3.433, 17.99], [9.903, 9.289, 16.256], [5.44, 4.153, 17.082], [0.033, 5.451, 16.879], [0.815, 9.919, 17.16], [9.897, 0.759, 19.183], [0.319, 6.706, 18.768], [3.412, 4.797, 19.122], [8.04, 6.362, 17.332]]}, "structure_after_r2SCAN": {"cell_angstrom": [10.5, 10.5, 31.0], "elements": "Si Si O O Si O Si O Si Si O O O O O O Si O O Si O O Si O O O O O Si O O O O Si O O Si Si O O Si O Si Si O O Si Si O O O O O O Si O O O O O O O Si O O Si O Si Si O O Si O O O O O O Hf O Hf O O O Hf O O O O O O O Hf O O Hf O O O Hf O Hf Hf Hf Hf O Hf O Hf Hf O Hf O O O O O Hf O O Hf Hf O O Hf Hf O O O O O O O O O Hf Hf O O O Hf O Hf Hf O O O W O O W O Pr Pr O Pr W O O O O O W O Pr O O O O O", "tags": "01010000111000011101111001001111111001100001110001010110001110011110111022211112211121111122122211112122122121122121211221212111121112221121111211111111111111111111111111", "positions_angstrom": [[4.026, 0.804, 6.453], [8.687, 4.772, 10.523], [7.85, 9.579, 5.607], [8.021, 6.214, 10.198], [6.425, 9.243, 6.365], [7.815, 1.216, 8.821], [9.622, 6.257, 6.282], [5.628, 2.714, 9.1], [4.936, 8.145, 11.044], [2.669, 2.527, 10.951], [1.997, 5.775, 12.136], [0.784, 2.546, 5.762], [5.471, 4.987, 5.813], [0.204, 5.222, 5.582], [9.85, 6.064, 7.901], [5.951, 7.75, 9.864], [7.133, 2.411, 9.644], [1.809, 9.965, 9.844], [6.724, 6.075, 7.874], [6.597, 6.342, 9.448], [10.248, 4.722, 10.134], [3.638, 3.788, 10.587], [0.49, 2.526, 13.144], [9.876, 7.841, 5.935], [8.093, 5.905, 5.773], [4.661, 9.733, 11.056], [2.8, 4.302, 5.701], [1.184, 4.244, 7.775], [6.985, 7.711, 13.392], [7.131, 2.137, 11.227], [1.745, 6.088, 9.378], [2.115, 2.003, 9.556], [0.241, 3.604, 14.339], [4.725, 4.034, 9.387], [5.61, 5.199, 10.052], [3.598, 0.368, 7.986], [8.024, 10.09, 8.73], [2.075, 6.687, 10.859], [5.598, 7.781, 12.515], [4.524, 2.376, 6.297], [1.084, 0.961, 6.065], [5.212, 10.276, 5.981], [9.383, 9.387, 6.177], [8.719, 9.52, 11.72], [9.742, 2.096, 12.164], [3.61, 1.493, 11.742], [1.238, 4.073, 6.163], [2.177, 0.593, 8.775], [4.113, 4.438, 7.954], [4.502, 10.334, 13.661], [6.049, 7.687, 5.966], [3.575, 7.337, 10.802], [2.629, 0.649, 5.584], [8.214, 9.451, 10.184], [8.182, 1.725, 12.4], [6.734, 9.429, 7.967], [9.28, 9.691, 7.782], [1.032, 0.646, 7.653], [8.024, 3.737, 9.458], [1.596, 3.094, 12.006], [0.947, 7.831, 11.032], [10.432, 10.447, 5.484], [4.257, 4.004, 6.396], [7.919, 0.159, 12.509], [1.061, 3.628, 17.875], [1.218, 9.381, 11.239], [10.278, 9.928, 11.686], [0.467, 5.274, 8.795], [3.807, 10.466, 12.252], [8.274, 8.216, 12.553], [10.22, 7.657, 15.549], [6.55, 6.152, 6.28], [5.552, 10.057, 24.429], [8.018, 8.638, 23.086], [3.002, 10.181, 24.542], [2.183, 6.403, 16.904], [8.054, 4.465, 15.446], [0.358, 1.432, 22.635], [8.098, 10.272, 19.158], [10.525, 10.209, 24.585], [9.854, 1.634, 24.232], [4.198, 7.054, 20.038], [9.845, 9.027, 19.562], [4.445, 2.144, 18.54], [9.621, 4.972, 24.099], [2.887, 3.921, 15.474], [8.827, 2.822, 20.87], [0.171, 8.33, 22.444], [5.42, 5.465, 22.301], [0.236, 5.135, 22.498], [3.113, 6.838, 24.47], [8.042, 4.786, 22.915], [2.304, 6.857, 18.865], [0.617, 3.297, 24.378], [8.486, 6.664, 24.56], [6.773, 10.242, 22.859], [5.56, 8.481, 22.256], [9.606, 5.075, 19.821], [3.974, 6.347, 14.615], [3.877, 5.413, 16.37], [5.581, 1.582, 22.623], [5.249, 8.71, 20.293], [4.257, 8.521, 23.98], [1.947, 3.293, 22.853], [6.734, 8.006, 16.992], [2.77, 8.548, 22.566], [1.658, 10.244, 22.936], [2.142, 8.893, 18.677], [4.309, 1.334, 24.233], [5.426, 1.649, 20.37], [4.971, 7.182, 17.002], [9.679, 8.313, 24.137], [0.426, 6.724, 24.441], [6.995, 10.475, 20.865], [2.847, 5.086, 22.625], [6.307, 3.415, 20.835], [5.834, 2.025, 25.24], [4.852, 4.972, 20.366], [1.863, 1.178, 18.569], [8.704, 3.244, 24.941], [6.983, 6.613, 23.042], [7.952, 4.595, 20.829], [8.092, 1.154, 23.511], [6.805, 8.601, 18.997], [4.376, 5.222, 24.134], [7.232, 4.666, 17.414], [1.289, 3.156, 20.604], [6.632, 1.08, 18.637], [3.897, 3.179, 20.765], [3.533, 3.298, 24.303], [1.396, 10.305, 20.826], [8.108, 6.709, 21.244], [4.356, 10.4, 20.296], [5.605, 7.05, 24.416], [2.787, 1.43, 22.711], [1.74, 6.748, 22.871], [2.625, 3.06, 19.151], [6.56, 5.282, 19.309], [6.065, 4.577, 24.92], [9.549, 10.217, 14.582], [10.067, 3.026, 19.392], [7.79, 2.479, 13.756], [10.026, 7.012, 20.35], [6.894, 3.091, 24.001], [1.479, 6.761, 20.748], [8.419, 4.44, 12.087], [6.631, 8.321, 14.872], [7.461, 4.331, 13.75], [5.742, 4.135, 13.555], [7.371, 6.191, 13.668], [0.965, 10.201, 19.148], [6.316, 1.89, 16.011], [1.545, 2.029, 15.936], [4.152, 8.647, 15.059], [3.655, 1.049, 16.217], [3.385, 4.536, 13.275], [5.24, 1.106, 17.064], [5.486, 9.79, 16.876], [8.339, 9.521, 17.119], [1.257, 1.304, 13.85], [2.366, 9.664, 12.351], [8.79, 3.553, 17.876], [9.815, 9.322, 15.999], [5.438, 4.298, 16.845], [-0.05, 5.441, 16.559], [0.666, 10.152, 16.855], [9.813, 0.934, 18.981], [0.292, 6.814, 18.501], [3.386, 4.963, 18.823], [8.004, 6.488, 17.119]]}, "notes_on_the_results": {"known_limit": "Where our DFT code holds a lanthanide's 4f shell in the core, it uses pslibrary's PAW files with an added f projector. That projector was set by agreement with VASP, so a repeat in VASP isn't wholly independent. "}, "run_times": ["melt and quench of 2 cells with the learned potential PET-MAD, 64 runs (170 atoms): 2,576 to 5,684 s each on 4 vCPUs (AMD EPYC, Intel Xeon).", "r²SCAN relaxation in our DFT code, 128 runs (170 atoms): 158 to 1,750 s each on 16 vCPUs (AMD EPYC, Intel Xeon).", "HSE06 single point in our DFT code, 4 runs (170 atoms): 580 to 999 s each on 16 vCPUs (AMD EPYC, Intel Xeon)."]}